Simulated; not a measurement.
{"formula": "Y4AgTeSe2", "space_group": "P2/m", "property": "optical response and colour of a metal", "method": {"name": "r²SCAN+rVV10", "program": "dft", "known_error": "In our tests on 21 metals, its reflectance near 633 nm missed the measured one by 4 percentage points in the median, but by 19 to 28 in copper, TiN and AuAl₂, and in an earlier test by 38 in VN."}, "notes": ["The spectrum is that of independent particles, without local fields or spin–orbit coupling. The free electrons' damping isn't calculated, but taken as 0.1 eV. The transitions between bands are smeared by 0.1 eV, and their lifetimes, which would smooth peaks and dips, are left out.", "A reflectance is a flat surface's at normal incidence, and the colour is that of its mirror reflection in daylight. They and ε are means over polarisations. The film is free-standing and has that mean ε, and the sunlight is AM1.5G. The sphere is far smaller than the wavelength, and a value for a range is a mean over photon energy.", "The lowest plasmon is taken as the first energy at which ε₁ rises through zero with an ε₂ under 2, or under 5 if that zero is sharp. The strongest peak of energy loss can lie far higher. Over 8 eV ε₁ often grazes zero, so the plasmon can be many eV wide, and another zero could have counted. Its energy hasn't been tested against measurement."], "structure": {"cell": {"a": 7.18, "b": 4.058, "c": 7.38, "beta": 108.03}, "sites": [["Ag", "1a", 0, 0, 0], ["Y", "2m", 0.2341, 0, 0.7328], ["Y", "2n", 0.2436, 0.5, 0.2576], ["Te", "1e", 0.5, 0.5, 0], ["Se", "1f", 0, 0.5, 0.5], ["Se", "1g", 0.5, 0, 0.5]], "relaxed_in": "r²SCAN+rVV10", "starting_structure": "a calculated one from the Alexandria database"}, "values": {"unscreened_plasma_energy_of_free_electrons_eV": 3.05, "least_unscreened_plasma_energy_over_polarisations_eV": 2.66, "polarisation_of_plasmon_and_onset": "in the direction in which the crystal conducts best", "lowest_plasmon_eV": 15.08, "interband_onset_eV": null, "reflectance_percent": {"450 nm": 27, "550 nm": 43, "633 nm": 46, "650 nm": 47}, "permittivity_at_633_nm": {"ε1": -1.7, "ε2": 9.4}, "interband_ε2": {"0.5 eV": 37, "0.75 eV": 29, "1 eV": 27, "1.25 eV": 18, "1.5 eV": 14, "2 eV": 9.1, "3 eV": 5.3, "5 eV": 7.1}, "plasmonic_quality_−ε1/ε2_at_633_nm": 0.18, "colour_CIELAB": {"L*": 71, "a*": -2, "b*": 18, "C*": 18}, "sunlight_absorbed_by_an_opaque_piece_percent": 50, "daylight_through_a_10_nm_film_percent": 47, "width_of_hyperbolic_range_eV": 0.0, "absorption_of_a_small_sphere_in_water_um2_per_um3": {"400 to 700 nm": 29, "700 to 1350 nm": 9.1}, "mean_interband_ε2_from_800_to_2500_nm": 24}, "ground_state": {"method": "r²SCAN+rVV10", "program": "dft", "energy_above_hull_meV_per_atom": 66, "magnetic_order": "none"}, "notes_on_the_results": {"notes": ["The free electrons' plasma energy is 3.05 eV (3.4 nearly perpendicular to the bc plane, 3.1 along b and 2.7 at 9° from c). The plasmon is given for light polarised in the direction in which the crystal conducts best. That polarisation's ε₁ first rises through zero at 2.63 eV, but with an ε₂ of 4.4 that is too damped to count as a plasmon. With such a loss a zero counts only if its width is under a fifth of its energy, and this one's width is 0.77 eV. The lowest zero that is sharp, or has little loss, is the plasmon at 15.08 eV.", "Up to 8 eV, the mean ε₂ of the transitions between bands has a local peak of 7.7 at 6.2 eV. For light polarised in the direction in which the crystal conducts best, the ε₂ of the transitions between bands is already over 1 at 0.3 eV, the lowest energy that is looked at, so no onset is given. A clear window, in which it stays under 1 just above the plasmon, is looked for only where the plasmon lies under 5 eV.", "At 633 nm, depending on the polarisation, the reflectance runs from 42 to 48%, a contrast of 6 points.", "Between 0.5 and 5 eV, a small sphere of it in water absorbs with its most prominent peak at 2.52 eV, where its cross-section for each volume is 36 μm² per μm³ and ε is −1.2 + 5.1i for the polarisation that absorbs most. The sphere's plasmon needs ε₁ near −3.5 and a small ε₂.", "From 6.27 eV to 6.93 eV, ε₁ is negative for one polarisation and positive for another, and that is the widest of several such stretches. But to count as hyperbolic it has to be larger in size than ε₂ in both, and no such range is 0.05 eV wide. Within that stretch it comes nearest at 6.39 eV, where ε is −0.87 + 7.7i at 17° from c and 0.86 + 7.6i at 35° from a."]}, "run_times": {"this_property": ["r²SCAN+rVV10 single point with independent-particle optics (8 atoms, 288 k-points, 144-point k-mesh for the optics, 134 bands, k·p interpolation between the k-points): 34 s on 16 vCPUs (AMD EPYC)."]}}